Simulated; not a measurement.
{"formula": "FeNi5", "space_group": "Amm2", "property": "magnetic ground state among collinear orders", "method": {"name": "r²SCAN", "program": "dft", "known_error": "On metals of V to Ni other than oxides and halides in our tests, it told rightly whether a magnet has a net moment or is an antiferromagnet in 82 of 96, made strong magnets' net moments 14% too large on average, and gave moments to 13 of 22 that have no magnetic order. Its competing phases and elements may have used any of our builds. Put on one zero, their energies agreed within 0.13 meV per atom in nine of ten, but about one magnetic run in fifty ended in another state."}, "notes": ["The moments are spins alone, and a site's is that within a sphere whose radius is about 0.4 of its atom's shortest bond.", "A label such as Ni1 counts that element's sites, in the structure's order.", "Moments that are too large can reverse the polarisation's sign, as they do in iron.", "r²SCAN puts the magnetic metals Cr, Fe and Co too low in energy beside many of their compounds, so one that has been made can seem unstable, most of all where that element is among its competing phases.", "In our tests r²SCAN made most magnetic metals' net moments too large, a few by over half. A weak moment can be several times too large, and even a large one may not be real."], "caution": "Some of these results are doubtful; see the notes after them.", "structure": {"cell": {"a": 4.032, "b": 2.483, "c": 12.86}, "sites": [["Fe", "2a", 0, 0, 0], ["Ni", "2a", 0, 0, 0.3319], ["Ni", "2a", 0, 0, 0.6662], ["Ni", "2b", 0.5, 0, 0.1122], ["Ni", "2b", 0.5, 0, 0.4424], ["Ni", "2b", 0.5, 0, 0.7779]], "relaxed_in": "r²SCAN", "starting_structure": "a calculated one from the Alexandria database"}, "values": {"magnetic_order": "ferromagnetic", "kind_of_order_is_decided_in_this_method": true, "net_moment_μB_per_formula_unit": 6.52, "magnetisation_T": 1.18, "site_moments_μB": {"Fe": 3.04, "Ni1": 0.75, "Ni2": 0.78, "Ni3": 0.81, "Ni4": 0.76, "Ni5": 0.82}, "spin_polarisation_at_fermi_level_percent": -73, "list_of_orders": [{"order": "parallel spins", "energy_meV_per_magnetic_atom": 0}, {"order": "spins opposed in none of the Fe–Fe pairs at 2.47 Å, none at 4.04 Å and half at 6.56 Å", "energy_meV_per_magnetic_atom": 20}, {"order": "spins opposed in none of the Fe–Fe pairs at 2.47 Å, none at 4.04 Å and all at 6.56 Å", "energy_meV_per_magnetic_atom": 40}, {"order": "spins opposed in none of the Fe–Fe pairs at 2.47 Å, all at 4.04 Å and none at 6.56 Å", "energy_meV_per_magnetic_atom": 76}, {"order": "spins opposed in all of the Fe–Fe pairs at 2.47 Å, all at 4.04 Å and half at 6.56 Å", "energy_meV_per_magnetic_atom": 101}]}, "ground_state": {"method": "r²SCAN", "program": "dft", "energy_above_hull_meV_per_atom": 63}, "notes_on_the_results": {"notes": ["By their coarse meshes of k-points, the list's energies can be several meV off.", "The polarisation is averaged over about 0.1 eV, and is negative since it favours the minority spin.", "Another structure of this formula, one from Alexandria in space group Cmmm, lies 60 meV per atom below the crystal.", "This is the lowest state found from ten collinear starts. The list's distances and energies, per Fe or Ni atom, are from rougher runs with fewer k-points, on the structure relaxed from parallel spins. With the two compared states relaxed and with the full k-points, the best other state of short period (spins opposed in none of the pairs at 2.47 Å, none at 4.04 Å and all at 6.56 Å) lies 38 meV per Fe or Ni atom higher. An order that turns over less often, as with two layers up and two down, or unevenly, as with one spin in four, lies closer to parallel spins, at +20 meV per Fe or Ni atom in the rougher runs, but isn't counted as the best other state. The list leaves out further states, from +78 up."]}}